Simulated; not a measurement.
{"property": "adsorption energy", "adsorbate": "RuO4", "adsorbate_name": "ruthenium tetroxide", "adsorbate_formula": "O4Ru", "surface": "α-cristobalite SiO₂(101) with 4.9 single silanols per nm²", "series": ["Adsorption of compounds of Ru on α-cristobalite SiO₂(101) with 4.9 single silanols per nm², changing the ligands", "Adsorption of RuO4 on hydroxylated crystalline oxides, changing the oxide", "Adsorption of RuO4 on hydroxylated SiO₂, changing its form and face", "Adsorption of RuO4 on the metals, nitrides and oxides that meet in selective deposition, changing the surface", "Adsorption of RuO4 on α-cristobalite SiO₂(101), changing how the surface is ended"], "definition": "The energy of the slab with one adsorbate, less those of the relaxed clean slab and the free adsorbate, so that a negative one means binding. It has no zero-point, thermal or spin–orbit term.", "method": "Plane-wave PAW DFT, with a dipole correction and Gaussian smearing of 0.01 eV, extrapolated to none. r²SCAN+rVV10 relaxed the slabs at a cutoff of 570 eV with the Γ point. rev-vdW-DF2, RPBE-D3, HSE06-D3 and ωB97M-V are self-consistent single points on those structures, at 510 eV (570 for ωB97M-V). D3 is the dftd3 library's, with zero damping for RPBE and Becke–Johnson damping for HSE06. The free adsorbate is in a box, at Γ. The DFT code's cutoffs are the middle of a smooth edge, and its single points have its search for lower electronic states. The slab's runs have no spin, and that with the adsorbate was tested for a magnetic state.", "slab": "The slab was cut from the bulk crystal, with two sheets of tetrahedra. Its lowest layers are held at the bulk's places, and their cut bonds are capped with H. Its top was annealed with the learned potential PET-MAD-S 1.6, and r²SCAN+rVV10 then chose among several forms. Its cell has 64 O, 32 Si and 16 H, and one adsorbate on one side, which is 0.61 per nm².", "search": "The learned potential PET-MAD with D3 and another learned potential proposed poses from 208 starts and 48 further moves. DFT took a few steps in 10 trials, and went on to relax 4. The search was for the whole molecule, and didn't look for its reactions, whose products may lie much lower. Starts were put in contact, so a barrier may lie between the gas and a structure here.", "known_errors": "Against 14 measured energies of small molecules on hydroxylated silica, r²SCAN+rVV10 failed our check. It missed them by 0.51 eV on average (95% of their mean), mostly binding too strongly, and changes between like cases by 0.30 eV (326%). The other methods' errors in the energies were 83% in rev-vdW-DF2, 78% in RPBE-D3, 101% in HSE06-D3 and 93% in ωB97M-V. All but one of those cases set a powder against the best site of a small patch of glass, which has deep hollows and strained Si. They leave out additions across a Si–O bond, by a rule made after the first results. On quartz, the one crystal, r²SCAN+rVV10's error was 5%. None of those adsorbates had Ru. In 76 adsorptions of molecules on silicon and, less often, its oxide and nitride, mostly weak ones, the mean differences from our values corrected to CCSD(T) were 8% (0.05 eV) for r²SCAN+rVV10, 10% for rev-vdW-DF2, 12% for ωB97M-V, 15% for RPBE-D3 and 17% for HSE06-D3. In 70 random cases, two searches that were at least as thorough as this one differed by over 0.05 eV in five (by up to 1.2 eV, or about 50%), and in a sixth only one of them found a minimum with the molecule whole. So a lower structure is missed in a few per cent or more. In 25 cases, 1.3 to 2 times the area moved the energy by 0.02 eV on average (1%), and 0.19 at most. In 27 cases on nine crystalline faces, a slab half as thick again moved it by 0.01 eV on average (1%) and 0.08 at most, but on rutile TiO₂(110) the thickness moved it by up to 0.3 eV (12%).", "adsorption_energy_eV": {"r²SCAN+rVV10": -0.45, "rev-vdW-DF2": -0.33, "RPBE-D3": -0.4, "HSE06-D3": -0.47, "ωB97M-V": -0.42}, "agreement": "The 5 functionals agree on the sign. They span 0.14 eV, or 31% of r²SCAN+rVV10's value.", "in_r²SCAN+rVV10": {"geometry": {"about": "A bond here is a distance within 0.4 Å of the sum of two covalent radii, or 0.3 Å with H.", "binding": "No atom of it is within bonding distance of the surface. It accepts 1 hydrogen bond.", "hydrogen_bonds_ang": [{"surface O–H···O": 2.13}], "height_of_its_lowest_O_over_the_outermost_O_ang": 0.94, "its_most_changed_bonds_free_and_adsorbed_ang": {"Ru–O": [[1.682, 1.69], [1.682, 1.68], [1.682, 1.68], [1.682, 1.681]]}, "largest_move_in_the_slab_but_for_H_ang": {"O": 0.13}, "shortest_distance_to_its_periodic_images_ang": 10.26}, "parts_of_the_energy_eV": {"straining_the_slab": 0.03, "straining_the_adsorbate": 0.0, "joining_the_two_in_those_shapes": -0.48}, "rVV10's_term_within_the_whole_eV": -0.24, "bader_charges_e": {"net_on_the_adsorbate's_atoms": -0.02, "at_its_closest_bonds_before_and_after": {"surface H (which had bonds to 1 O)": [0.62, 0.63], "adsorbate O (which had bonds to 1 Ru)": [-0.61, -0.66]}}, "dipole_of_the_free_adsorbate_debye": 0.0, "shift_of_the_vacuum_level_on_adsorption_eV": -0.07, "vibrations": {"about": "Harmonic and unscaled. The slab is fixed. Modes against the surface are rough, and those under 100 cm⁻¹ aren't listed.", "free_per_cm": [987, 986, 986, 966, 363, 363, 363, 336, 336], "adsorbed_per_cm": [987, 986, 976, 958, 364, 360, 352, 339, 334], "change_of_zero_point_energy_on_adsorption_eV": 0.02}, "other_relaxed_structures": [{"binding": "No atom of it is within bonding distance of the surface, and it has no ordinary hydrogen bond.", "energy_from_the_same_zero_eV": -0.43}], "structure": {"about": "In Å, from the slab's nearest atom, with z along the outward normal.", "cell_ang": [[12.857, 0.0, 0.0], [-2.052, 12.692, 0.0], [0.0, 0.0, 25.0]], "adsorbate": ["Ru 3.15 1.27 1.12", "O 2.71 2.81 0.62", "O 4.70 0.93 0.59", "O 3.10 1.21 2.80", "O 2.07 0.14 0.48"], "nearest_atoms_of_the_slab": ["H 0.00 0.00 0.00", "O -0.68 0.54 -0.42", "O 5.32 3.44 -0.80", "O 2.09 -1.15 -2.23", "O 0.95 2.20 -1.78", "O 4.67 -0.99 -1.78", "H 6.23 3.37 -0.48", "O 3.49 2.35 -2.42", "O 3.09 -2.74 -0.47", "O 5.86 1.35 -2.38", "Si 5.04 2.73 -2.25", "Si 2.02 2.96 -2.73", "Si 3.41 -2.00 -1.88", "H 0.75 -2.98 -0.42", "O 2.14 4.53 -2.38", "Si -0.32 1.20 -1.87", "Si 5.74 -0.22 -2.72", "H 2.44 6.52 -0.44"]}}, "orbital_levels_from_the_vacuum_eV": {"about": "A thin slab's edges differ from a thick crystal's, and may be those of either face. An empty level within 1.2 eV of the vacuum is left out.", "r²SCAN+rVV10": {"clean_slab_over_the_whole_zone": {"highest_filled": -8.31, "lowest_empty": -1.59}, "free_adsorbate": {"highest_filled": -9.23, "lowest_empty": -5.73}, "with_the_adsorbate_on_the_mesh": {"highest_filled": -8.19, "lowest_empty": -5.82, "shares_of_those_on_the_adsorbate": [0.0, 0.98]}}, "HSE06": {"clean_slab_over_the_whole_zone": {"highest_filled": -9.17, "lowest_empty": -1.4}, "free_adsorbate": {"highest_filled": -10.05, "lowest_empty": -5.56}, "with_the_adsorbate_on_the_mesh": {"highest_filled": -9.09, "lowest_empty": -5.63, "shares_of_those_on_the_adsorbate": [0.0, 0.98]}}}, "runs_below": "They are those on the slab with its adsorbate, and any that ran out of memory. The references' had like inputs, and are left out with their warnings. The first steps were stopped after six on purpose, which the DFT code can call a failure.", "run_times": ["relaxations with a learned potential, and not DFT (117 atoms): 30 s on one shared H100.", "search for poses with the learned potential PET-MAD-S 1.6.0 and D3 (117 atoms): 1,131 s on 16 vCPUs (AMD EPYC).", "r²SCAN+rVV10 first steps from several poses in the DFT code, 3 runs (117 atoms): 113 to 235 s each on 8 vCPUs (AMD EPYC).", "r²SCAN+rVV10 relaxation, 4 runs (117 atoms): 26 to 67 s each on 8 vCPUs (AMD EPYC).", "r²SCAN+rVV10 forces at displaced structures, for vibrations, in the DFT code (117 atoms): 661 s on 8 vCPUs (AMD EPYC).", "r²SCAN+rVV10 single point, 2 runs (117 atoms): 157 to 208 s each on 8 vCPUs (AMD EPYC).", "rev-vdW-DF2 and RPBE single points (117 atoms): 24 s on 8 vCPUs (AMD EPYC).", "HSE06 single point (117 atoms): 15 s on one H200.", "ωB97M-V single point (117 atoms): 17 s on one H200."]}